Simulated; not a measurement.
{"formula": "V6CoIr", "space_group": "Pm-3", "property": "orbital make-up of the electronic states", "method": {"name": "r²SCAN, with Löwdin's projections of the states", "program": "our DFT code", "known_error": "In our tests on 61 crystals, our DFT code and VASP agreed within 0.05 eV on a centre and 1 point on a share nine times in ten, but another choice of orbitals often changes a share by 10 to 60% of itself, and typically moves a centre by 0.1 eV, or by 0.3 for an early metal's d and 0.7 for a metal's p."}, "notes": ["Our DFT code projects the states on free atoms' orbitals, made orthogonal by Löwdin's method, and our own script averages over energy, so counts and shares are approximate.", "A shell's centre is the mean energy of the middle 80% of its filled states, over all its element's atoms, and its marks are the means around their 10% and 90% points. Its count includes its share of the bonds, so a formally empty shell has one too.", "Energies are from the Fermi level, and states are counted down to −12 eV, or −17 for V 3d. A shell may have gaps between its marks, so its centre is a mean and needn't be a level. Weight in a distant band can pull a mark far out, and the centre too.", "Densities of states are of both spins, and are converged to about 5%, except beside narrow peaks and in dips. Those at the Fermi level are averaged over about 0.1 eV, so beside a steep edge they take in its tail.", "The rest of the states lies in shells that aren't named, such as most elements' outer s, or in no orbital, as between the atoms. Most metals' empty p shells aren't projected on, so their neighbours' counts and shares take in part of that weight.", "These states are calculated without spin–orbit coupling, which would split Ir 5d.", "The remaining notes are on the crystal's structure and ground state.", "r²SCAN puts the magnetic metals Cr, Fe and Co too low in energy beside many of their compounds, so one that has been made can seem unstable, most of all where that element is among its competing phases."], "caution": "The crystal's structure or ground state is in some doubt; see the notes after the results.", "structure": {"cell": {"a": 4.695}, "sites": [["V", "6f", 0.246, 0, 0.5], ["Co", "1a", 0, 0, 0], ["Ir", "1b", 0.5, 0.5, 0.5]], "relaxed_in": "r²SCAN", "starting_structure": "a calculated one from the Materials Project"}, "values": {"filled_shells": {"V 3d": {"electrons_per_atom": 4.0, "centre_eV": -1.89, "lower_mark_eV": -4.3, "upper_mark_eV": -0.6}, "Co 3d": {"electrons_per_atom": 7.8, "centre_eV": -2.35, "lower_mark_eV": -3.4, "upper_mark_eV": -0.9}, "Ir 5d": {"electrons_per_atom": 7.8, "centre_eV": -4.15, "lower_mark_eV": -5.0, "upper_mark_eV": -2.0}}, "states_at_the_fermi_level_per_eV_per_atom": 0.56, "mean_states_per_eV_per_atom_in_ranges_from_the_fermi_level": {"−1.5 to 0 eV": 1.19, "−0.3 to 0 eV": 0.59, "0 to 0.3 eV": 0.87, "0 to 1.5 eV": 1.08}, "shares_at_the_fermi_level_percent": {"V 3d": 74, "Co 3d": 14, "Ir 5d": 3, "the rest": 9}, "states_at_the_fermi_level_per_eV_per_atom_of_its_element": {"V 3d": 0.56, "Co 3d": 0.63, "Ir 5d": 0.13}}, "ground_state": {"method": "r²SCAN", "program": "our DFT code", "energy_above_hull_meV_per_atom": 13, "magnetic_order": "antiferromagnetic"}, "notes_on_the_results": {"notes": ["Within 1.5 eV of the Fermi level the density of states, per eV and atom and averaged over about 0.1 eV, is highest (2.12) at the lower end of that range. Within 1.5 eV of the Fermi level it is lowest (0.50) at −0.10 eV.", "The remaining notes are on the crystal's structure and ground state.", "DFT often gives a metal weak moments that the real one lacks, so this one's may not be real."]}, "run_times": {"this_property": ["Our DFT code, r²SCAN single point with density of states, 2 runs (16 atoms, 288 k-points, 1,400-point k-mesh for the density of states, spin-polarised): 78 to 97 s each on 16 vCPUs (AMD EPYC)."]}}